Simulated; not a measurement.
{"material": "amorphous Si₅₂B₄₈ oxynitride with 6% N", "family": "silicate glasses and oxynitrides", "design": {"base": "Si", "second": "B", "second_percent": 48, "third": null, "third_percent": 0, "fourth": null, "fourth_percent": 0, "nitrogen": 6}, "nominal_atomic_percent": {"B": 17.72, "N": 3.78, "O": 59.3, "Si": 19.2}, "method": "One cell of this glass, which learned potentials quenched from the melt and DFT then relaxed. One cell's values scatter about the glass's. Springs kept the hot anions from pairing. So fast a quench leaves more disorder than a real glass has, and the composition may really crystallise or unmix. VASP then calculated the cells in r²SCAN+rVV10 at one k-point, without spin. A cell counts as relaxed if no force is over 0.15 eV/Å. A learned potential proposes how the ions follow a strain or a field, and directions in which it slides are pinned. That can leave one cell's modulus a fifth too high. The moduli are Voigt's averages, an upper bound. Neighbours are counted within 1.32 times the cation's usual distance to its three nearest anions, and their means are over the cations. The mean bond length averages each kind of bond's median. The formation energy is from the elements' crystals and molecules, whose runs had their own cutoff and k-meshes, with no correction. The electrons' responses are plain r²SCAN's. The spectrum is of independent electrons on a finer mesh, with the empty bands raised by HSE06's shift. Tauc's line is fitted where α is 30,000 to 200,000 per cm, and no gap is given where it ends well below the cells' lowest transitions. The index is at 633 nm, from ε∞ in a finite field, with that spectrum's dispersion.", "check_against_measurements": {"summary": "Against measurements on dense films and bulk glasses of oxides and oxynitrides, this method's mean error, and its root-mean-square error in a change, were: density 1% low and 5% (45 cases); Young's modulus 18% low and 21% (29 cases); index 1% high and 3% (34 cases); dielectric constant κ 3% low and 37% (76 cases); Tauc gap 13% low and 23% (31 cases, and 1 with no value). Over amorphous materials of all sorts, they were 1% high and 2% for 50 bond lengths, and 1% high and 13% for 53 coordination numbers. No formation energy or thermal conductivity was compared.", "properties": {"density": {"bar": "met", "least_change_taken_as_resolved": "12%"}, "Young's modulus": {"bar": "missed, with an error in a change of 21% (23% among films), against a bar of 11% and 64% for predicting no change", "least_change_taken_as_resolved": "26%"}, "refractive index": {"bar": "missed, with an error in a change of 4.1% among films, against a bar of 3.5% and 19% for predicting no change", "least_change_taken_as_resolved": "7%"}, "dielectric constant κ": {"bar": "missed, with an error in a change of 37% (45% among films), against a bar of 15% and 90% for predicting no change", "least_change_taken_as_resolved": "57%"}, "Tauc gap": {"bar": "missed, with an error in a change of 23%, against a bar of 9% and 39% for predicting no change", "least_change_taken_as_resolved": "26%"}, "mean bond length": {"bar": "missed, with an error in a change of 2.7% among films, against a bar of 2% and 22% for predicting no change", "least_change_taken_as_resolved": "4%"}, "mean coordination number": {"bar": "missed, with an error in a change of 13% (15% among films), against a bar of 10% and 69% for predicting no change", "least_change_taken_as_resolved": "17%"}}}, "caution": "Some of these results are doubtful; see the notes after them.", "atoms_in_the_cell": {"B": 17, "N": 3, "O": 59, "Si": 19}, "density_g_per_cm3": 2.174, "youngs_modulus_gpa": 58.244, "mean_coordination": 3.528, "mean_bond_length_angstrom": 1.526, "formation_energy_ev_per_atom": -2.694, "bulk_modulus_gpa": 43.286, "shear_modulus_gpa": 22.827, "failures": [], "structure_from_the_learned_potential": {"cubic_cell_side_angstrom": 10.916, "positions_angstrom": {"B": [[6.691, 8.807, 1.764], [6.207, 10.535, 8.215], [3.735, 0.27, 0.845], [6.56, 6.164, 9.808], [10.075, 4.781, 8.325], [0.163, 2.525, 0.342], [6.892, 4.147, 0.59], [9.569, 0.575, 10.755], [10.142, 9.137, 10.906], [3.621, 4.632, 9.497], [6.624, 9.277, 4.118], [7.773, 3.569, 6.693], [0.59, 3.316, 6.741], [3.012, 8.667, 7.682], [0.05, 6.945, 0.756], [3.056, 9.607, 9.933], [4.528, 9.717, 2.848]], "N": [[3.909, 1.695, 1.184], [5.848, 9.098, 2.908], [10.909, 3.875, 0.813]], "O": [[3.212, 5.798, 10.086], [10.089, 7.757, 3.17], [5.63, 1.236, 3.201], [2.846, 8.909, 6.339], [7.634, 6.517, 9.038], [0.192, 10.385, 7.414], [9.717, 5.899, 7.607], [2.542, 0.917, 7.491], [8.209, 4.174, 0.919], [2.598, 4.04, 1.405], [1.108, 6.305, 1.347], [4.583, 3.575, 3.33], [3.107, 5.421, 4.504], [4.427, 1.03, 5.649], [6.225, 10.191, 5.036], [8.181, 6.132, 3.847], [4.887, 10.534, 7.865], [7.835, 8.68, 4.311], [9.942, 1.867, 10.875], [0.101, 3.917, 7.864], [6.408, 4.992, 10.533], [8.013, 4.279, 5.563], [9.796, 6.276, 0.504], [2.543, 9.529, 8.653], [6.718, 3.916, 7.503], [3.212, 10.841, 10.525], [4.77, 2.198, 7.991], [3.801, 9.819, 4.002], [3.26, 3.397, 9.922], [7.512, 6.719, 6.399], [10.413, 8.705, 5.535], [6.569, 9.511, 0.62], [4.035, 10.178, 1.687], [1.393, 1.957, 0.238], [0.183, 8.255, 0.392], [6.696, 9.561, 9.024], [6.081, 3.255, 1.251], [8.257, 0.326, 10.434], [0.666, 6.427, 5.023], [8.914, 10.792, 6.218], [1.621, 10.915, 5.226], [8.61, 2.528, 7.03], [9.049, 8.482, 7.677], [9.472, 4.497, 9.512], [1.34, 4.01, 5.842], [4.543, 3.776, 5.96], [7.021, 1.62, 5.372], [1.579, 8.612, 3.964], [5.54, 7.055, 9.888], [3.649, 7.523, 8.073], [4.422, 4.77, 8.394], [8.911, 8.751, 10.44], [10.46, 10.472, 0.088], [0.911, 4.52, 3.305], [5.784, 5.603, 4.664], [0.396, 1.975, 6.565], [7.028, 0.621, 7.818], [3.465, 8.445, 10.538], [7.732, 7.907, 1.875]], "Si": [[7.332, 5.694, 5.148], [5.12, 3.665, 7.454], [2.486, 9.577, 4.898], [7.628, 9.74, 10.33], [9.552, 4.697, 0.192], [7.96, 1.104, 6.606], [8.48, 7.599, 3.275], [8.46, 6.943, 7.71], [5.759, 0.808, 4.764], [3.957, 7.183, 9.645], [9.849, 9.571, 6.75], [5.069, 2.459, 2.245], [1.519, 5.101, 4.68], [4.123, 0.933, 7.248], [1.177, 0.574, 6.688], [2.799, 2.761, 0.423], [0.237, 7.849, 4.407], [1.167, 4.717, 1.724], [4.503, 4.601, 4.577]]}}, "structure_relaxed_by_dft": {"cubic_cell_side_angstrom": 10.917, "positions_angstrom": {"B": [[6.686, 8.804, 1.761], [6.208, 10.515, 8.2], [3.73, 0.275, 0.848], [6.551, 6.164, 9.813], [10.068, 4.79, 8.341], [0.157, 2.532, 0.338], [6.889, 4.147, 0.593], [9.566, 0.582, 10.746], [10.152, 9.142, 10.906], [3.603, 4.64, 9.484], [6.628, 9.272, 4.113], [7.781, 3.568, 6.703], [0.588, 3.317, 6.758], [3.009, 8.677, 7.683], [0.056, 6.955, 0.783], [3.036, 9.617, 9.936], [4.531, 9.719, 2.851]], "N": [[3.907, 1.702, 1.18], [5.847, 9.092, 2.907], [10.912, 3.883, 0.816]], "O": [[3.189, 5.808, 10.067], [10.101, 7.756, 3.161], [5.637, 1.237, 3.195], [2.838, 8.913, 6.339], [7.608, 6.532, 9.026], [0.196, 10.379, 7.41], [9.703, 5.903, 7.616], [2.547, 0.92, 7.484], [8.204, 4.194, 0.939], [2.604, 4.042, 1.4], [1.113, 6.306, 1.371], [4.578, 3.566, 3.334], [3.112, 5.415, 4.514], [4.442, 1.034, 5.651], [6.234, 10.194, 5.027], [8.197, 6.128, 3.843], [4.881, 10.526, 7.865], [7.847, 8.682, 4.298], [9.933, 1.879, 10.869], [0.085, 3.917, 7.877], [6.413, 4.982, 10.526], [8.027, 4.281, 5.574], [9.799, 6.285, 0.542], [2.519, 9.534, 8.653], [6.722, 3.918, 7.508], [3.204, 10.851, 10.526], [4.778, 2.195, 8.0], [3.806, 9.824, 4.011], [3.238, 3.402, 9.908], [7.514, 6.725, 6.387], [10.419, 8.689, 5.537], [6.573, 9.51, 0.613], [4.033, 10.194, 1.697], [1.39, 1.962, 0.237], [0.194, 8.262, 0.4], [6.705, 9.543, 9.012], [6.074, 3.259, 1.254], [8.255, 0.319, 10.422], [0.67, 6.421, 5.017], [8.933, 10.796, 6.201], [1.623, 0.004, 5.225], [8.612, 2.522, 7.047], [9.047, 8.488, 7.676], [9.47, 4.522, 9.535], [1.343, 4.014, 5.863], [4.553, 3.768, 5.963], [7.036, 1.625, 5.362], [1.585, 8.612, 3.962], [5.53, 7.054, 9.931], [3.67, 7.543, 8.078], [4.427, 4.772, 8.394], [8.92, 8.748, 10.436], [10.461, 10.482, 0.082], [0.923, 4.502, 3.315], [5.796, 5.59, 4.651], [0.396, 1.975, 6.575], [7.028, 0.595, 7.788], [3.446, 8.454, 10.541], [7.729, 7.9, 1.871]], "Si": [[7.343, 5.69, 5.141], [5.128, 3.664, 7.461], [2.489, 9.58, 4.896], [7.628, 9.731, 10.322], [9.55, 4.711, 0.215], [7.972, 1.102, 6.597], [8.491, 7.594, 3.264], [8.449, 6.952, 7.707], [5.77, 0.812, 4.759], [3.955, 7.194, 9.654], [9.854, 9.568, 6.744], [5.065, 2.456, 2.244], [1.525, 5.091, 4.692], [4.13, 0.933, 7.248], [1.176, 0.574, 6.691], [2.799, 2.762, 0.412], [0.244, 7.845, 4.402], [1.173, 4.714, 1.735], [4.509, 4.594, 4.58]]}}, "notes_on_the_results": {"known_limit": "Over the 6 cells of amorphous Si₅₂B₄₈ oxynitride with 6% N, 7 of the 107 B atoms have only two neighbours. The learned potential's fast quench often leaves such atoms, so boron's coordination here, and the properties that depend on it, needn't be a real glass's."}, "run_times": ["melt and quench on the learned potential PET-MAD-S 1.6 (with VASP's single points, to correct its pressure), 6 runs (98 to 103 atoms): 4,568 to 5,568 s each on 4 vCPUs (AMD EPYC).", "r²SCAN+rVV10 relaxation in VASP, 6 runs (98 to 103 atoms): 190 to 791 s each on 16 vCPUs (AMD EPYC, Intel Xeon).", "r²SCAN response to a field in VASP, 4 runs (100 to 103 atoms): 730 to 1,499 s each on 16 vCPUs (AMD EPYC, Intel Xeon).", "r²SCAN+rVV10 force constants in VASP, 4 runs (100 to 103 atoms): 263 to 546 s each on 16 vCPUs (AMD EPYC, Intel Xeon).", "r²SCAN+rVV10 elastic constants in VASP, 6 runs (98 to 103 atoms): 450 to 1,383 s each on 16 vCPUs (AMD EPYC, Intel Xeon).", "HSE06 levels in VASP, 4 runs (100 to 103 atoms): 90 to 165 s each on 16 vCPUs (Intel Xeon).", "r²SCAN optical spectrum in VASP, 4 runs (100 to 103 atoms): 399 to 510 s each on 16 vCPUs (AMD EPYC, Intel Xeon).", "r²SCAN response to a field in VASP (again, by damped steps, as the Born charges had missed their sum rule), 3 runs (100 to 103 atoms): 1,089 to 1,870 s each on 16 vCPUs (AMD EPYC, Intel Xeon)."]}